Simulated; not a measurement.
{"formula": "Nb4GaC2N", "space_group": "P-6m2", "property": "plasma frequency and Fermi velocity", "method": {"name": "r²SCAN", "program": "The DFT code and BoltzTraP2 26.3.1", "known_error": "In our tests on 28 metals, its plasma frequencies missed the measured ones by 13% in the median and were mostly too high, most of all in the magnets Fe and FeSn, at 1.7 and 2.6 times the measured."}, "notes": ["BoltzTraP2 interpolated the bands from 192 irreducible k-points. The sums over the Fermi surface are at 300 K, without spin–orbit coupling. The plasma frequency is Drude's, unscreened. All electrons are taken to have one mean free path λ, which isn't calculated. Correlations that make electrons heavier are left out."], "structure": {"cell": {"a": 3.145, "c": 12.058}, "sites": [["Nb", "2g", 0, 0, 0.3813], ["Nb", "2h", "1/3", "2/3", 0.1838], ["Ga", "1a", 0, 0, 0], ["C", "2i", "2/3", "1/3", 0.2792], ["N", "1d", "1/3", "2/3", 0.5]], "relaxed_in": "r²SCAN", "starting_structure": "a calculated one from the Open Quantum Materials Database"}, "values": {"plasma_frequency_eV": 4.69, "rms_fermi_velocity_1e5_m_per_s": 4.91, "resistivity_times_mean_free_path_1e-16_ohm_m2": 12.0, "lowest_plasma_frequency_eV": 3.09, "highest_plasma_frequency_eV": 5.32, "resistivity_times_mean_free_path_along_best_axis_1e-16_ohm_m2": 9.67, "resistivity_times_mean_free_path_along_worst_axis_1e-16_ohm_m2": 22.9}, "ground_state": {"method": "r²SCAN", "program": "dft", "energy_above_hull_meV_per_atom": 50, "magnetic_order": "none"}, "notes_on_the_results": {"notes": ["The plasma frequency is 5.32 eV in the ab plane and 3.09 along c, with a root mean square of 4.69. On their own k-mesh, these sums have 0.45 states per eV and atom at the Fermi level.", "The resistivity times λ is 9.67 × 10⁻¹⁶ Ω m² in the ab plane and 22.9 along c, with a harmonic mean of 12.0."]}, "run_times": {"this_property": ["r²SCAN single point with band energies, 2 runs (8 atoms, 588 k-points): 15 s (bands at 81 k-points) and 22 s (bands at 192 k-points) on 4 vCPUs (AMD EPYC).", "r²SCAN single point with band energies (8 atoms, 588 k-points, bands at 320 k-points): 12 s on 16 vCPUs (AMD EPYC).", "BoltzTraP2, band interpolation and Boltzmann transport, 2 runs (8 atoms, 4 bands): 5 s (81 irreducible k-points) and 5 s (192 irreducible k-points) on 4 vCPUs (AMD EPYC).", "Together these used 6.3 vCPU-minutes."]}}